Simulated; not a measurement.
{"formula": "Sr2ZnZrS5", "space_group": "Cmc2_1", "property": "effective masses", "method": {"name": "r²SCAN without spin–orbit coupling or phonons, as the bare bands' conductivity masses, averaged over each edge's carriers at 300 K", "program": "The DFT code and BoltzTraP2 26.3.1", "known_error": "In our tests against HSE06 with spin–orbit coupling, r²SCAN's mean masses were 8% off for the electrons of 12 semiconductors and 13% off for the holes of nine, which were mostly too light."}, "notes": ["A carrier's mass is the harmonic mean over directions.", "The distance to the next band is the least at one k-point, among the states within 0.1 eV of the edge.", "Coordinates of k are in the reciprocal axes of the conventional cell.", "The remaining notes are on the crystal's structure and ground state.", "The gap in r²SCAN is typically 20 to 30% too narrow, by our tests."], "structure": {"cell": {"a": 3.896, "b": 17.251, "c": 12.275}, "sites": [["Sr", "4a", 0, 0.1079, 0], ["Sr", "4a", 0, 0.1251, 0.371], ["Zn", "4a", 0, 0.4451, 0.237], ["Zr", "4a", 0, 0.2106, 0.6656], ["S", "4a", 0, 0.0595, 0.6343], ["S", "4a", 0, 0.2851, 0.0246], ["S", "4a", 0, 0.3045, 0.3075], ["S", "4a", 0, 0.3546, 0.6798], ["S", "4a", 0, 0.4999, 0.4029]], "relaxed_in": "r²SCAN", "starting_structure": "a calculated one from the Alexandria database"}, "values": {"electron_mass_mₑ": 0.63, "electron_masses_by_direction_mₑ": {"along a": 0.26, "along c": 1.1, "along b": 11}, "electron_density_of_states_mass_mₑ": 1.1, "effective_density_of_conduction_states_at_300_K_per_cm3": 3.1e+19, "conduction_bottom_at": "zone-boundary point k = (0, 1, 0)", "distance_to_the_next_conduction_band_eV": 0.22, "hole_mass_mₑ": 1.0, "hole_masses_by_direction_mₑ": {"along c": 0.71, "along a": 1.1, "along b": 1.7}, "hole_density_of_states_mass_mₑ": 1.1, "effective_density_of_valence_states_at_300_K_per_cm3": 2.9e+19, "valence_top_at": "Γ", "distance_to_the_next_valence_band_eV": 0.02}, "ground_state": {"method": "r²SCAN", "program": "dft", "energy_above_hull_meV_per_atom": 20, "magnetic_order": "none"}, "run_times": {"this_property": ["r²SCAN single point with band energies, 6 runs (18 atoms, 24 k-points): from 17 s (bands at 34 k-points) to 57 s (bands at 320 k-points) on 16 vCPUs (AMD EPYC), summing to 3.7 min.", "BoltzTraP2, band interpolation and Boltzmann transport (18 atoms, 7 bands, 477 irreducible k-points): 12 s on 4 vCPUs (AMD EPYC).", "Together these used 60 vCPU-minutes."]}}